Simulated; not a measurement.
{"formula": "Cs4AsH", "space_group": "C2/c", "property": "refractive index and optical absorption", "method": {"name": "r²SCAN+rVV10 by independent particles, moved to HSE06's gap, without excitons, local fields, phonons or spin–orbit coupling", "program": "dft", "known_error": "In our tests on 54 crystals with direct gaps over 1.2 eV, it missed the refractive index measured below the gap by 3% on average, while Abbe numbers were about a quarter too high, and absorption near the edge was often only half the measured."}, "notes": ["The onsets share the error of HSE06's gap. In our tests on 150 semiconductors to which it gave 1 to 4 eV, HSE06 missed the measured gap by 0.3 eV on average, and was up to about 1 eV too narrow in ionic ones."], "caution": "The crystal's structure or ground state is in some doubt; see the notes after the results.", "structure": {"cell": {"a": 9.712, "b": 14.997, "c": 6.863, "beta": 107.58}, "sites": [["Cs", "8f", 0.1127, 0.1614, 0.0517], ["Cs", "8f", 0.1995, 0.4291, 0.3756], ["As", "4e", 0, 0.6391, 0.25], ["H", "4e", 0, 0.9968, 0.25]], "relaxed_in": "r²SCAN+rVV10", "starting_structure": "a calculated one from the Alexandria database"}, "values": {"refractive_index_at_long_wavelengths": 2.51, "electronic_permittivity": 6.28, "refractive_index_at_589_nm": 2.77, "refractive_index_at_589_nm_by_polarisation": {"at 9° from a": 2.84, "nearly perpendicular to the ab plane": 2.75, "along b": 2.75}, "birefringence_at_long_wavelengths": 0.107, "birefringence_at_589_nm": 0.093, "abbe_number": null, "onset_of_direct_absorption_at_1_per_μm_eV": 1.46, "onset_above_band_gap_eV": 0.25, "onset_of_direct_absorption_at_10_per_μm_eV": 1.73, "direct_absorption_at_589_nm_per_μm": 28, "efficiency_of_an_ideal_solar_cell_0.5_μm_thick_by_direct_absorption_percent": 26.1}, "ground_state": {"method": "r²SCAN+rVV10", "program": "dft", "energy_above_hull_meV_per_atom": 27, "magnetic_order": "none"}, "notes_on_the_results": {"notes": ["Every transition is moved up by 0.30 eV, which makes the least direct gap 1.32 eV, as in HSE06. The band gap in HSE06 is 1.21 eV, and without phonons nothing is absorbed between the two.", "The transition across r²SCAN+rVV10's least direct gap, at Γ, is forbidden or nearly so: its Kane energy 2|p|²/m is under 0.01 eV. The first transition at that point whose mean Kane energy is 1 eV or more lies 0.14 eV higher.", "Some polarisation reaches 1 per μm at 1.42 eV, and at 1.58 eV all of them do, a spread of 0.17 eV. The first polarisation lies along b and the last at 10° from a, 90° apart.", "Up to 8 eV, the mean ε₂, smoothed by 0.1 eV, has peaks of 6.9 at 2.1 eV, 7.2 at 2.9 eV and 3.3 at 5.4 eV.", "Light of 589 nm lies above the direct gap, so the index there is the real part of a complex one, which we haven't tested and which can change fast with the wavelength. The mean index doesn't rise from 656 nm to 486, where it is 3.26 and 2.32, so it has no Abbe number.", "Sunlight (AM1.5G) offers 39.5 mA/cm² above the band gap of 1.21 eV, of which a film 500 nm thick on a mirror, with no reflection at its front, absorbs 31.2 by direct transitions. With only the radiative loss of a perfect absorber with that gap, a film's efficiency would be 26.1%.", "The remaining notes are on the crystal's structure and ground state.", "The crystal's relaxation moved far from the starting structure.", "At its size, the gap in r²SCAN+rVV10 is typically 20 to 40% too narrow, by our tests, and can be under half the real one."]}, "run_times": {"this_property": ["HSE06 single point with band energies (12 atoms, 30 k-points, bands at 6 k-points): 24 s on 32 vCPUs (Intel Xeon).", "r²SCAN+rVV10 single point with independent-particle optics (12 atoms, 80 k-points, 132 bands, k·p interpolation between the k-points): 25 s on 16 vCPUs (AMD EPYC).", "r²SCAN+rVV10 single point with independent-particle optics (12 atoms, 80 k-points, 1 k-point for the optics, 22 empty bands): 20 s on 16 vCPUs (AMD EPYC).", "Together these used 25 vCPU-minutes."]}}